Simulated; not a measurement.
{"formula": "HoTaO4", "space_group": "C2/c", "property": "relaxed structure and formation energy", "method": {"name": "r²SCAN", "program": "our DFT code", "known_error": "On compounds of trivalent lanthanides with 4f in the core in our tests, it missed measured volumes by 1.5% and five formation enthalpies by 0.1 eV per atom on average. Its competing phases and elements may have used any of our builds. Put on one zero, their energies agreed within 0.13 meV per atom in nine of ten, but about one magnetic run in fifty ended in another state."}, "notes": ["A learned potential took the relaxation's first steps, and DFT finished it. No distortion of lower symmetry was looked for, except any that an order of spins or orbitals brings, so the crystal may be unstable against one.", "The values with spin–orbit coupling rest on a further run, with no atom moved. All the others leave it out. In our tests on six compounds, our DFT code and VASP differed by 0.01 eV per atom on average in the coupling's effect on the formation energy.", "The hull is built from a list of measured and predicted phases of these elements, in the same method. Most of those were relaxed by a learned potential and then loosely by DFT, which in a few left the potential's cell as it was.", "A label such as O1 counts that element's sites, in the structure's order.", "The formation energy is relative to hcp Ho (taken without spin, though weak 5d moments would lower that metal by about 20 meV per atom in r²SCAN with 4f frozen), bcc Ta and O₂ molecules.", "Ho is calculated as trivalent, with its 4f electrons held in the core, so their moment and levels are left out. Its PAW file is pslibrary's, regenerated with an added f projector that was set by agreement with VASP.", "Holding 4f in the core leaves false steps in formation energy from one lanthanide to the next. In our tests against measurement, and relative to La₂O₃, the sesquioxides in plain r²SCAN are bound too weakly by 0.4 eV for each Pr, 0.25 for Nd and 0.1 for Sm, and too strongly by up to 0.1 for Tb to Er and 0.2 for Tm. Gd's and Lu's, with 4f in the valence, are 0.15 and 0.2 too weak on that scale. The steps are smaller in alloys. The energy above the hull mostly cancels these steps. A frozen 4f shell overstates the lanthanides' contraction. In our r²SCAN tests against measured cells, insulators' volumes were typically 2% too large with Pr or Nd and 1 to 2% too small with Dy to Tm, against 0.5% too large with Y, La or Lu.", "The gap in r²SCAN is usually too narrow, but the 4f levels that are left out, above all Pr's and Tb's, can really lie inside a wide gap, and make the real one narrower still.", "Its values with spin–orbit coupling are our DFT code's without it, plus the changes that VASP finds in r²SCAN, since our DFT code can't add it with our PAW files that hold 4f electrons in the core."], "values": {"formation_energy_eV_per_atom": -3.59, "energy_above_hull_meV_per_atom": 0, "band_gap_eV": 4.66, "gap_is_direct": false, "least_direct_gap_eV": 4.82, "density_g_per_cm3": 9.39, "volume_Å3_per_atom": 12.08, "magnetic_order_without_4f_moments": "none", "formation_energy_with_spin_orbit_eV_per_atom": -3.573, "band_gap_with_spin_orbit_eV": 4.62, "least_direct_gap_with_spin_orbit_eV": 4.78, "dimensions_of_bonding": 3, "is_polar": false, "nearest_neighbours_Å": {"Ta–O": 1.86, "Ho–O": 2.28}, "neighbours": {"Ho": "8 O at 2.28 to 2.43 Å", "Ta": "6 O (2 at 1.86, 2 at 1.94 and 2 at 2.34 Å) [2 more O at 3.07 Å]", "O1": "1 Ta at 1.86 Å and 2 Ho at 2.28 and 2.34 Å", "O2": "2 Ta at 1.94 and 2.34 Å and 2 Ho at 2.32 and 2.43 Å"}, "shortest_distances_of_other_pairs_Å": {"Ta–Ta": 3.37, "Ho–Ta": 3.5, "Ho–Ho": 3.7}, "lowest_mixture_of_other_formulas": [{"formula": "HoTa3O9", "space_group": "P2_1/m", "share_of_atoms": 0.542, "formation_energy_eV_per_atom": -3.322, "structure_is_from": "the Materials Project"}, {"formula": "Ho3TaO7", "space_group": "P-1", "share_of_atoms": 0.458, "formation_energy_eV_per_atom": -3.763, "structure_is_by_analogy": true}], "energy_above_that_mixture_meV_per_atom": -66}, "structure": {"cell": {"a": 6.963, "b": 10.901, "c": 5.048, "beta": 130.83}, "sites": [["Ho", "4e", 0, 0.1312, 0.25], ["Ta", "4e", 0, 0.6026, 0.25], ["O", "8f", 0.1587, 0.2894, 0.6604], ["O", "8f", 0.2442, 0.4687, 0.2133]], "relaxed_in": "r²SCAN", "before_relaxation": {"source": "a calculated one from the Materials Project", "space_group": "C2/c", "cell": {"a": 6.968, "b": 10.911, "c": 5.051, "beta": 130.78}, "sites": [["Ho", "4e", 0, 0.1316, 0.25], ["Ta", "4e", 0, 0.6023, 0.25], ["O", "8f", 0.1593, 0.2893, 0.6609], ["O", "8f", 0.2439, 0.4686, 0.2149]]}}, "measured": ["The measured Weiss temperature is −7.84 K, fitted from 50 to 300 K, by magnetic susceptibility, on a polycrystal (Kelly et al., arXiv:2203.01658, 2022). The calculation holds the 4f electrons of Ho in the core, and so leaves out their moments.", "The measured effective moment of the f ion is 10.57 μB (quoted by Kelly et al., arXiv:2603.09525, 2026).", "The measured thermal conductivity of the lattice is 3.7 W/(m K), corrected for a porosity of 5.5%, at 25 °C, by laser flash, on a polycrystal (Chen and Feng, Journal of Advanced Ceramics, 2019)."], "notes_on_the_results": {"notes": ["Through its 8 O, Ho shares edges with 4 Ho and 4 Ta, and corners with 4 Ta. Through its 6 O, Ta shares edges with 4 Ho and 2 Ta, and corners with 4 Ho.", "Another structure of this formula, one from the Materials Project in space group P2/c, lies 3 meV per atom below the crystal, which counts as a tie, and has nearly the same volume.", "The relaxed crystal is itself among the listed phases, one from the Materials Project, and the Materials Project or the COD lists a sample in its space group.", "No moments survive from a start with parallel spins.", "The band gap is indirect, from Γ to a point near k = (0.08, 0, 0.37). The least direct gap lies at the zone-boundary point k = (0, 1, 0). Here k is in the reciprocal axes of the conventional cell.", "In VASP's r²SCAN, the gap with spin–orbit coupling is 4.62 eV, against 4.65 eV without it."]}, "run_times": {"relaxation_and_ground_state": ["The learned potential PET-OMat, first guess at the structure, which DFT may not use (12 atoms): 8 s on 4 vCPUs (AMD EPYC).", "Our DFT code, r²SCAN single point, 2 runs (12 atoms): 12 s (75 k-points, spin-polarised) and 13 s (288 k-points) on 4 vCPUs.", "Our DFT code, r²SCAN relaxation (12 atoms, 75 k-points, 6 steps): 8 s on 4 vCPUs (AMD EPYC 9R45).", "Our DFT code, r²SCAN single point with band energies, 3 runs (12 atoms, 75 k-points): from 7 s (bands at 15 k-points) to 25 s (bands at 142 k-points) on 4 vCPUs (Intel Xeon), summing to 40 s."]}}